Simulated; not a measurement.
{"formula": "K3AlSb2", "space_group": "Ibam", "property": "relaxed structure and formation energy", "method": {"name": "r²SCAN+rVV10", "program": "dft"}, "notes": ["A learned potential took the relaxation's first steps, and DFT finished it. No distortion of lower symmetry was looked for, except any that an order of spins or orbitals brings, so the crystal may be unstable against one.", "The values with spin–orbit coupling rest on a further run, with no atom moved. All the others leave it out.", "The hull is built from a list of measured and predicted phases of these elements, in the same method. Most of those were relaxed by a learned potential and then loosely by DFT, which in a few left the potential's cell as it was.", "A label such as K1 counts that element's sites, in the structure's order.", "The formation energy is relative to bcc K, fcc Al and rhombohedral Sb.", "Our list of phases has no other structure of this formula, so none was compared.", "The gap in r²SCAN+rVV10 is typically 20 to 30% too narrow, by our tests."], "values": {"formation_energy_eV_per_atom": -0.564, "energy_above_hull_meV_per_atom": 0, "cohesive_energy_eV_per_atom": 2.58, "band_gap_eV": 1.24, "gap_is_direct": false, "least_direct_gap_eV": 1.31, "density_g_per_cm3": 2.91, "volume_Å3_per_atom": 36.9, "magnetic_order": "none", "formation_energy_with_spin_orbit_eV_per_atom": -0.564, "band_gap_with_spin_orbit_eV": 1.24, "least_direct_gap_with_spin_orbit_eV": 1.31, "dimensions_of_bonding": 3, "is_polar": false, "nearest_neighbours_Å": {"Al–Sb": 2.75, "K–Sb": 3.44}, "neighbours": {"K1": "4 Sb at 3.47 Å and 6 K (2 at 3.55 and 4 at 4.06 Å)", "K2": "5 Sb at 3.44 to 4.02 Å, 2 Al at 3.58 Å and 4 K (2 at 4.06 and 2 at 4.26 Å)", "Al": "4 Sb at 2.75 Å, 2 Al at 3.55 Å and 4 K at 3.58 Å", "Sb": "2 Al at 2.75 Å (81° apart) and 6 K at 3.44 to 3.76 Å [1 more K at 4.02 Å]"}, "lowest_mixture_of_other_formulas": [{"formula": "K6AlSb3", "space_group": "P2_1/m", "share_of_atoms": 0.556, "formation_energy_eV_per_atom": -0.578, "structure_is_by_analogy": true}, {"formula": "K3Al2Sb3", "space_group": "Cmcm", "share_of_atoms": 0.444, "formation_energy_eV_per_atom": -0.523, "structure_is_by_analogy": true}], "energy_above_that_mixture_meV_per_atom": -11}, "structure": {"cell": {"a": 8.394, "b": 14.85, "c": 7.105}, "sites": [["K", "4a", 0, 0, 0.25], ["K", "8j", 0.1977, 0.3234, 0], ["Al", "4b", 0.5, 0, 0.25], ["Sb", "8j", 0.1857, 0.5941, 0]], "relaxed_in": "r²SCAN+rVV10", "before_relaxation": {"source": "a calculated one, made by putting other elements into a structure from the Materials Project or the Crystallography Open Database and relaxing it with the learned potential PET-OMat", "space_group": "Ibam", "cell": {"a": 8.601, "b": 15.059, "c": 7.172}, "sites": [["K", "4a", 0, 0, 0.25], ["K", "8j", 0.1867, 0.3208, 0], ["Al", "4b", 0.5, 0, 0.25], ["Sb", "8j", 0.186, 0.5925, 0]]}}, "notes_on_the_results": {"notes": ["The relaxed crystal is itself among the listed phases, one from OQMD.", "No moments survive from a start with parallel spins.", "The band gap is indirect, from the zone-boundary point k = (0, 1, 0) to a point near k = (0, 1, 0.33). At their nearest, the two edges' k-points lie 0.29 Å⁻¹ apart. The least direct gap lies at Γ. Here k is in the reciprocal axes of the conventional cell."], "on_the_method": {"known_error": "On compounds with a large volume per atom in our tests, it missed measured formation enthalpies by 0.06 eV per atom and volumes by 1.7% on average. Its competing phases and elements may have used any of our builds. Put on one zero, their energies agreed within 0.13 meV per atom in nine of ten, but about one magnetic run in fifty ended in another state."}}, "run_times": {"relaxation_and_ground_state": ["The learned potential PET-MAD, first guess at the structure, which DFT may not use (12 atoms): 12 s on 4 vCPUs (AMD EPYC).", "r²SCAN+rVV10 single point, 2 runs (12 atoms): 14 s (16 k-points) and 31 s (24 k-points, spin-polarised) on 4 vCPUs (Intel Xeon).", "r²SCAN+rVV10 relaxation, 2 runs (12 atoms): 9 s (96 k-points, 2 steps) and 10 s (24 k-points, 7 steps) on 16 vCPUs (AMD EPYC).", "r²SCAN+rVV10 single point with band energies (12 atoms, 24 k-points, bands at 59 k-points): 10 s on 16 vCPUs (Intel Xeon).", "r²SCAN+rVV10 single point with band energies (12 atoms, 24 k-points, bands at 23 k-points): 25 s on 4 vCPUs (Intel Xeon).", "r²SCAN+rVV10+SOC single point with band energies (12 atoms, 16 k-points, bands at 10 k-points): 9 s on 16 vCPUs (AMD EPYC).", "Together these used 16 vCPU-minutes."]}}